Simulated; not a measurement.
{"material": "amorphous Al₂₉Ta₂₇Hf₂₅Si₁₉ oxide", "nominal_atomic_percent": {"Al": 9.7, "Hf": 8.36, "O": 66.56, "Si": 6.35, "Ta": 9.03}, "how_its_cells_were_made": "The learned potential PET-MAD-S 1.6 cooled 6 melts of about 98 atoms (starting temperature 4100 to 4500 K) at 90 to 99 K/ps, with its pressure corrected to DFT's, to 45% of their starting temperature, and then to 300 K in a few ps. VASP, in r²SCAN+rVV10 without spin, then relaxed each glass's atoms and volume at 0 K. Springs kept the hot anions from pairing. So fast a quench leaves more disorder than a real glass has, and the composition may really crystallise or unmix.", "cell": "Number 4 of 6. One cell's values scatter about the glass's.", "atoms_in_the_cell": {"Al": 9, "Hf": 8, "O": 64, "Si": 6, "Ta": 9}, "structure": {"method": "A learned potential's quench, last relaxed in r²SCAN+rVV10 by our DFT code.", "cubic_cell_side_angstrom": 10.725, "positions_angstrom": {"Al": [[0.56, 6.41, 3.26], [8.37, 1.52, 8.87], [0.19, 1.03, 5.47], [6.3, 4.65, 4.28], [4.56, 1.91, 5.02], [7.14, 7.51, 6.91], [5.51, 9.16, 0.32], [9.53, 8.72, 5.47], [7.81, 7.48, 3.51]], "Hf": [[2.06, 8.67, 5.58], [5.53, 10.1, 3.65], [0.38, 10.58, 8.18], [2.83, 8.86, 9.44], [2.93, 5.15, 1.9], [7.95, 1.78, 3.63], [4.95, 2.56, 2.01], [6.46, 6.04, 1.16]], "O": [[1.07, 8.7, 8.57], [9.69, 0.51, 9.26], [5.09, 0.41, 5.8], [6.9, 0.92, 8.18], [3.35, 1.28, 1.08], [1.25, 1.73, 4.26], [3.1, 4.73, 7.44], [4.06, 1.14, 3.48], [10.64, 4.18, 6.48], [3.06, 3.21, 9.76], [9.72, 7.48, 9.95], [9.23, 0.77, 2.46], [0.16, 7.08, 1.66], [1.43, 10.36, 2.47], [2.09, 0.23, 9.38], [3.43, 6.99, 8.78], [0.78, 6.11, 8.31], [0.87, 4.81, 2.12], [2.46, 5.53, 0.05], [6.49, 8.55, 3.12], [0.27, 7.74, 6.02], [7.19, 0.24, 4.43], [2.01, 5.48, 4.11], [3.59, 6.95, 2.41], [6.94, 10.15, 0.09], [0.73, 3.61, 8.93], [3.08, 6.93, 6.14], [9.38, 8.41, 3.55], [0.27, 1.71, 7.15], [0.78, 2.29, 1.56], [4.54, 9.6, 1.79], [7.22, 4.73, 10.6], [3.1, 3.27, 2.65], [9.6, 9.25, 7.31], [9.36, 2.12, 5.13], [6.91, 5.9, 3.22], [9.71, 9.27, 1.07], [2.38, 8.62, 0.58], [5.61, 7.46, 0.19], [7.88, 1.96, 10.62], [5.58, 6.74, 7.07], [8.25, 7.08, 1.49], [4.78, 5.26, 4.83], [4.61, 9.93, 9.65], [6.39, 0.91, 2.12], [9.64, 3.44, 3.14], [5.43, 1.84, 0.0], [3.61, 9.26, 4.2], [4.93, 4.6, 1.59], [1.38, 10.42, 6.27], [7.26, 3.21, 1.99], [5.84, 2.87, 4.06], [7.69, 4.32, 5.29], [3.81, 8.99, 7.28], [9.93, 5.82, 4.2], [8.55, 6.71, 7.62], [8.93, 3.01, 8.21], [1.42, 8.05, 3.67], [7.93, 7.79, 5.35], [6.59, 9.09, 7.45], [3.37, 3.04, 5.5], [10.14, 10.3, 4.74], [4.27, 1.33, 8.12], [9.57, 3.82, 0.6]], "Si": [[4.13, 7.34, 7.34], [7.99, 3.51, 0.57], [10.59, 3.6, 1.83], [6.71, 0.92, 0.5], [10.46, 3.15, 7.76], [9.64, 7.65, 0.83]], "Ta": [[3.53, 1.47, 9.82], [10.18, 7.46, 8.09], [2.11, 4.95, 9.02], [10.22, 9.96, 2.73], [2.13, 1.52, 2.65], [3.14, 4.9, 5.51], [2.9, 8.66, 2.4], [5.5, 10.57, 7.61], [9.49, 4.18, 4.97]]}}, "density": {"method": "The volume that VASP's r²SCAN+rVV10 gave after the learned potential's quench.", "known_error": "It was 4% from the measured density (root mean square) in 45 oxide glasses and dense films.", "g_per_cm3": 6.05}, "thermal_conductivity": {"method": "Calculated by the harmonic theory of Allen and Feldman, in r²SCAN+rVV10 without spin, by our plane-wave PAW DFT code. That relaxed the cell's atoms again at its volume, to 0.003 eV/Å, and found its force constants by perturbation theory, at 500 eV and Γ. They were interpolated to 4×4×4 wavevectors, with the long-ranged forces of the Born charges. A mode's diffusivity sums its couplings to the others by the heat flux, and we gave that sum's delta function a Gaussian's standard deviation of 1.3 meV, which is four spacings of the lower half of the modes. The modes have Bose–Einstein statistics, and the structure is frozen at every temperature. Anharmonicity, the long free paths of sound waves, any electrons' heat and a film's interfaces are left out.", "known_error": "It usually reads low, and it failed its check on films. For about 55 bulk oxide glasses at room temperature, it gave a median 0.8 of the measured value, and 0.65 to 1.1 for eight in ten. About a quarter of those were measured as diffusivities, which we multiplied by our own heat capacities. For 19 oxide and nitride films the median was 0.8 too, but that range was 0.5 to 1.6, and it predicted the changes between one laboratory's films no better than assuming none. In–Zn and In–Ga–Zn oxides read 0.45 to 0.75, and no oxide of Hf or Zr could be checked. Other temperatures are nearly unchecked, and the cold values can be much lower still, as Si₃N₄'s was at 100 K.", "at_300_k_w_per_m_k": 0.687, "along_x_y_and_z_at_300_k_w_per_m_k": [0.727, 0.697, 0.638], "by_temperature_w_per_m_k": {"100 K": 0.335, "150 K": 0.465, "200 K": 0.561, "250 K": 0.633, "300 K": 0.687, "400 K": 0.761, "500 K": 0.805, "600 K": 0.832}}, "dielectric_response": {"method": "Perturbation theory in r²SCAN+rVV10 by our DFT code, on a shifted 2×2×2 mesh, with the ions' part from the harmonic modes at Γ. One soft mode can dominate that part in a cell.", "known_error": "These weren't themselves checked against measurements. In 356 oxide cells both constants were a median 2% above those of a method in VASP, whose static constant erred by about 25% against measured oxides. That one was 1.6 to 1.8 times too high for five of nine films with much La or Zr, and only 0.4 to 0.6 of the four highest measured constants, those of Nb₂O₅, SrTa₂O₆, LaLuO₃ and a bismuth borate.", "electronic_dielectric_constant": 3.47, "static_dielectric_constant": 11.1, "mean_born_charges_e": {"Al": 3.1, "Hf": 4.65, "O": -2.12, "Si": 3.43, "Ta": 5.58}}, "run_times": ["r²SCAN+rVV10 relaxation, perturbation theory with a field and Allen–Feldman sums in our DFT code (96 atoms): 549 s on 16 vCPUs (AMD EPYC)."]}